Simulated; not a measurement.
{"formula": "LuPt2Si2", "space_group": "P4/nmm", "property": "surface energy and work function", "of": {"face": "(1 0 0)", "termination": "LuPt2Si2, with LuPt2Si2 at 2.05 Å beneath it as cut"}, "method": {"name": "r²SCAN on a slab", "program": "dft", "known_error": "In our r²SCAN tests, work functions were 0.2 eV too low on average and up to 0.7 (37 faces of 16 crystals), and five elements' mean surface energies within 21% of measurement; compounds' are untested."}, "notes": ["The surface stress is rough: in our test on one face of a metal, it went from 0.8 to 1.9 N/m with the mesh and the thickness.", "The cut breaks 14.7 Lu–Pt (3.14 to 3.22 Å), 14.7 Lu–Si (3.10 to 3.24 Å), 9.8 Pt–Si (2.41 to 2.46 Å) and 4.9 Pt–Pt (2.89 Å) bonds per nm², for the two new faces together.", "The slab is bare and stoichiometric. A learned potential (PET-OMat) chose its cut and starting positions, from which r²SCAN relaxed it. A reconstruction may have been missed, and no other thickness was tried.", "The values leave out spin–orbit coupling."], "values": {"surface_energy_J_per_m2": 1.43, "work_function_eV": 4.45, "tensile_surface_stress_averaged_over_directions_N_per_m": 2.9, "outer_atoms_move_out_from_slab_middle_A": {"Lu": -0.22, "Pt": {"least": -0.25, "greatest": 0.06}, "Si": 0.14}}, "structure": {"origin_choice": 2, "cell": {"a": 4.091, "c": 10}, "sites": [["Lu", "2c", 0.25, 0.25, 0.2489], ["Pt", "2a", 0.75, 0.25, 0], ["Pt", "2c", 0.25, 0.25, 0.6279], ["Si", "2b", 0.75, 0.25, 0.5], ["Si", "2c", 0.25, 0.25, 0.8632]], "relaxed_in": "r²SCAN", "starting_structure": "a calculated one from the Open Quantum Materials Database", "slab": {"atoms": 30, "thickness_A": 12.3, "surface_cell": {"a": 4.09, "b": 10.0, "gamma": 90.0}}}, "ground_state": {"method": "r²SCAN", "program": "dft", "energy_above_hull_meV_per_atom": 0, "magnetic_order": "none"}, "run_times": {"this_property": ["The learned potential PET-OMat, first guess at the structure, which DFT may not use (10 atoms): 10 s on 4 vCPUs (AMD EPYC).", "The learned potential PET-OMat, screening and relaxations of candidate slabs, 3 runs (at most 112 atoms): from 27 s (1 face) to 4.6 min (13 faces) on 16 vCPUs (AMD EPYC), summing to 5.9 min.", "r²SCAN relaxation in a fixed cell, 4 runs (cell with vacuum): from 18 s (20 atoms, 81 k-points, 5 steps) to 3.1 min (50 atoms, 28 k-points, 6 steps) on 16 vCPUs, summing to 4.7 min.", "r²SCAN single point, 7 runs: from 8 s (10 atoms, 1,372 k-points) to 75 s (50 atoms, 50 k-points, cell with vacuum) on 16 vCPUs, summing to 3.8 min.", "Together these used 3.9 vCPU-hours.", "These runs were for 4 cuts of its faces together."]}}